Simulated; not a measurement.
{"formula": "K2Hg7", "space_group": "P-3m1", "property": "relaxed structure and formation energy", "method": {"name": "r²SCAN", "program": "dft", "known_error": "On alloys and other crystals with few anions or none in our tests, it missed measured formation enthalpies by 0.05 eV per atom and volumes by 1.5% on average. Its competing phases and elements may have used one too. Put on one zero, their energies agreed within 0.13 meV per atom in nine of ten, but about one magnetic run in fifty ended in another state."}, "notes": ["A learned potential took the relaxation's first steps, and DFT finished it. No distortion of lower symmetry was looked for, except any that an order of spins or orbitals brings, so the crystal may be unstable against one.", "The values with spin–orbit coupling rest on a further run, with no atom moved. All the others leave it out.", "The hull is built from a list of measured and predicted phases of these elements, in the same method. Most of those were relaxed by a learned potential and then loosely by DFT, which in a few left the potential's cell as it was.", "The states at the Fermi level are averaged over about 0.1 eV.", "A label such as Hg1 counts that element's sites, in the structure's order.", "The formation energy is relative to bcc K and solid Hg.", "Our list of phases has no other structure of this formula, so none was compared."], "structure": {"cell": {"a": 6.967, "c": 6.304}, "sites": [["K", "2d", "1/3", "2/3", 0.1628], ["Hg", "1a", 0, 0, 0], ["Hg", "6i", 0.1822, 0.8178, 0.6693]], "relaxed_in": "r²SCAN", "before_relaxation": {"source": "a calculated one from the Materials Project", "space_group": "P-3m1", "cell": {"a": 6.96, "c": 6.351}, "sites": [["K", "2d", "1/3", "2/3", 0.1598], ["Hg", "1a", 0, 0, 0], ["Hg", "6i", 0.182, 0.818, 0.6679]]}}, "values": {"formation_energy_eV_per_atom": -0.248, "energy_above_hull_meV_per_atom": 0, "cohesive_energy_eV_per_atom": 0.8, "band_gap_eV": 0.0, "states_at_fermi_level_per_eV_per_atom": 0.32, "unenhanced_sommerfeld_coefficient_mJ_per_K2_per_mol_of_atoms": 0.75, "density_g_per_cm3": 9.29, "volume_Å3_per_atom": 29.44, "magnetic_order": "none", "formation_energy_with_spin_orbit_eV_per_atom": -0.254, "band_gap_with_spin_orbit_eV": 0.0, "states_at_fermi_level_with_spin_orbit_per_eV_per_atom": 0.35, "dimensions_of_bonding": 3, "is_polar": false, "nearest_neighbours_Å": {"Hg–Hg": 3.03, "K–Hg": 3.61}, "neighbours": {"K": "12 Hg (3 at 3.61, 6 at 3.65 and 3 at 3.68 Å)", "Hg1": "6 Hg at 3.03 Å [octahedron, angles 78 to 102°]", "Hg2": "5 Hg (1 at 3.03, 2 at 3.06 and 2 at 3.16 Å) and 4 K (1 at 3.61, 2 at 3.65 and 1 at 3.68 Å)"}, "lowest_mixture_of_other_formulas": [{"formula": "K5Hg19", "space_group": "I4/m", "share_of_atoms": 0.889, "formation_energy_eV_per_atom": -0.229, "structure_is_by_analogy": true}, {"formula": "KHg2", "space_group": "Imma", "share_of_atoms": 0.111, "formation_energy_eV_per_atom": -0.297, "structure_is_from": "the Materials Project"}], "energy_above_that_mixture_meV_per_atom": -12}, "notes_on_the_results": {"notes": ["The relaxed crystal is itself among the listed phases, one from the Materials Project, and the Materials Project or the COD lists a sample in its space group.", "No lower state came from starting with parallel spins."]}, "run_times": {"relaxation_and_ground_state": ["r²SCAN single point, 5 runs (9 atoms): from 12 s (150 k-points, light settings) to 22 s (384 k-points) on 4 vCPUs (AMD EPYC), summing to 79 s.", "r²SCAN relaxation (9 atoms, 162 k-points, 4 steps): 8 s on 16 vCPUs (AMD EPYC).", "r²SCAN single point with band energies (9 atoms, 180 k-points, bands at 114 k-points): 12 s on 16 vCPUs (AMD EPYC).", "r²SCAN single point with density of states (9 atoms, 5×5×5 k-mesh, 10×10×10 k-mesh for the density of states): 9 s on 16 vCPUs (AMD EPYC).", "r²SCAN+SOC single point with density of states (9 atoms, 5×5×5 k-mesh, 10×10×10 k-mesh for the density of states): 31 s on 16 vCPUs (AMD EPYC).", "Together these used 21 vCPU-minutes."]}}